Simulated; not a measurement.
{"formula": "CsY5S8", "space_group": "C2/m", "property": "refractive index and optical absorption", "method": {"name": "r²SCAN+rVV10 by independent particles, moved to HSE06's gap, without excitons, local fields, phonons or spin–orbit coupling", "program": "dft", "known_error": "In our tests on 54 crystals with direct gaps over 1.2 eV, it missed the refractive index measured below the gap by 3% on average, while Abbe numbers were about a quarter too high, and absorption near the edge was often only half the measured."}, "notes": ["The onsets share the error of HSE06's gap. In our tests on 150 semiconductors to which it gave 1 to 4 eV, HSE06 missed the measured gap by 0.3 eV on average, and was up to about 1 eV too narrow in ionic ones.", "Coordinates of k are in the reciprocal axes of the conventional cell.", "The remaining notes are on the crystal's structure and ground state.", "The gap in r²SCAN+rVV10 is typically 20 to 30% too narrow, by our tests."], "values": {"refractive_index_at_long_wavelengths": 2.26, "electronic_permittivity": 5.1, "refractive_index_at_589_nm": 2.37, "refractive_index_at_589_nm_by_polarisation": {"at 18° from c": 2.32, "at 32° from a": 2.38, "along b": 2.42}, "birefringence_at_long_wavelengths": 0.086, "birefringence_at_589_nm": 0.106, "abbe_number": 14, "onset_of_direct_absorption_at_1_per_μm_eV": 3.36, "onset_above_band_gap_eV": 0.26, "onset_of_direct_absorption_at_10_per_μm_eV": 3.86, "direct_absorption_at_589_nm_per_μm": 0, "efficiency_of_an_ideal_solar_cell_0.5_μm_thick_by_direct_absorption_percent": 1.6}, "structure": {"cell": {"a": 20.308, "b": 3.985, "c": 9.593, "beta": 103.62}, "sites": [["Cs", "2a", 0, 0, 0], ["Y", "2d", 0, 0.5, 0.5], ["Y", "4i", 0.1563, 0, 0.4466], ["Y", "4i", 0.2012, 0, 0.8407], ["S", "4i", 0.0781, 0, 0.6453], ["S", "4i", 0.273, 0, 0.3557], ["S", "4i", 0.3294, 0, 0.0022], ["S", "4i", 0.4179, 0, 0.6898]], "relaxed_in": "r²SCAN+rVV10", "starting_structure": "a calculated one from the Alexandria database"}, "ground_state": {"method": "r²SCAN+rVV10", "program": "dft", "energy_above_hull_meV_per_atom": 21, "magnetic_order": "none"}, "notes_on_the_results": {"notes": ["Every transition is moved up by 0.55 eV, which makes the least direct gap 3.20 eV, as in HSE06. The band gap in HSE06 is 3.09 eV, and without phonons nothing is absorbed between the two.", "The transition across r²SCAN+rVV10's least direct gap, at a point near k = (0.73, 0, 0.1), is weak: its Kane energy 2|p|²/m is 0.02 eV, as a mean over polarisations. The first transition at that point whose mean Kane energy is 1 eV or more lies 0.72 eV higher.", "Some polarisation reaches 1 per μm at 3.32 eV, and at 3.61 eV all of them do, a spread of 0.29 eV. The first polarisation lies along b and the last at 7° from a, 90° apart. In between, the strongest absorption falls back to 1.1 per μm, at 3.45 eV.", "Up to 10 eV, the mean ε₂, smoothed by 0.1 eV, has peaks of 6.3 at 4.7 eV and 7.2 at 7.2 eV.", "Sunlight (AM1.5G) offers 1.4 mA/cm² above the band gap of 3.09 eV, of which a film 500 nm thick on a mirror, with no reflection at its front, absorbs 0.6 by direct transitions. With only the radiative loss of a perfect absorber with that gap, a film's efficiency would be 1.6%."]}, "run_times": {"this_property": ["HSE06 single point with band energies (14 atoms, 36 k-points, bands at 5 k-points): 39 s on 16 vCPUs (Intel Xeon).", "r²SCAN+rVV10 single point with independent-particle optics (14 atoms, 60 k-points, 149 bands, k·p interpolation between the k-points): 2.7 min on 4 vCPUs (Intel Xeon).", "r²SCAN+rVV10 single point with independent-particle optics (14 atoms, 60 k-points, 1 k-point for the optics, 55 empty bands): 77 s on 4 vCPUs (Intel Xeon).", "Together these used 26 vCPU-minutes."]}}